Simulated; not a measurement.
{"formula": "TiRhIrCu", "space_group": "Pmmm", "property": "orbital make-up of the electronic states", "method": {"name": "r²SCAN, with Löwdin's projections of the states", "program": "our DFT code", "known_error": "In our tests on 61 crystals, our DFT code and VASP agreed within 0.05 eV on a centre and 1 point on a share nine times in ten, but another choice of orbitals often changes a share by 10 to 60% of itself, and typically moves a centre by 0.1 eV, or by 0.3 for an early metal's d and 0.7 for a metal's p."}, "notes": ["Our DFT code projects the states on free atoms' orbitals, made orthogonal by Löwdin's method, and our own script averages over energy, so counts and shares are approximate.", "A shell's centre is the mean energy of the middle 80% of its filled states, over all its element's atoms, and its marks are the means around their 10% and 90% points. Its count includes its share of the bonds, so a formally empty shell has one too.", "Energies are from the Fermi level, and states are counted down to −12 eV, or −17 for Ti 3d. A shell may have gaps between its marks, so its centre is a mean and needn't be a level. Weight in a distant band can pull a mark far out, and the centre too.", "Densities of states are of both spins, and are converged to about 5%, except beside narrow peaks and in dips. Those at the Fermi level are averaged over about 0.1 eV, so beside a steep edge they take in its tail.", "The rest of the states lies in shells that aren't named, such as most elements' outer s, or in no orbital, as between the atoms. Most metals' empty p shells aren't projected on, so their neighbours' counts and shares take in part of that weight.", "These states are calculated without spin–orbit coupling, which would split Ir 5d."], "caution": "The crystal's structure or ground state is in some doubt; see the notes after the results.", "values": {"filled_shells": {"Ti 3d": {"electrons_per_atom": 2.8, "centre_eV": -2.73, "lower_mark_eV": -5.1, "upper_mark_eV": -0.6}, "Rh 4d": {"electrons_per_atom": 8.4, "centre_eV": -2.75, "lower_mark_eV": -5.0, "upper_mark_eV": -0.7}, "Ir 5d": {"electrons_per_atom": 8.1, "centre_eV": -2.97, "lower_mark_eV": -5.1, "upper_mark_eV": -0.7}, "Cu 3d": {"electrons_per_atom": 9.6, "centre_eV": -3.06, "lower_mark_eV": -4.6, "upper_mark_eV": -1.5}}, "states_at_the_fermi_level_per_eV_per_atom": 0.81, "mean_states_per_eV_per_atom_in_ranges_from_the_fermi_level": {"−1.5 to 0 eV": 0.99, "−0.3 to 0 eV": 0.96, "0 to 0.3 eV": 0.54, "0 to 1.5 eV": 0.48}, "shares_at_the_fermi_level_percent": {"Ir 5d": 34, "Rh 4d": 32, "Cu 3d": 14, "Ti 3d": 10, "the rest": 10}, "states_at_the_fermi_level_per_eV_per_atom_of_its_element": {"Ti 3d": 0.33, "Rh 4d": 1.05, "Ir 5d": 1.09, "Cu 3d": 0.45}}, "structure": {"cell": {"a": 3.529, "b": 3.914, "c": 3.928}, "sites": [["Ti", "1a", 0, 0, 0], ["Rh", "1f", 0.5, 0.5, 0], ["Ir", "1d", 0.5, 0, 0.5], ["Cu", "1g", 0, 0.5, 0.5]], "relaxed_in": "r²SCAN", "starting_structure": "a calculated one from the Alexandria database"}, "ground_state": {"method": "r²SCAN", "program": "our DFT code", "energy_above_hull_meV_per_atom": 49, "magnetic_order": "ferromagnetic", "kind_of_order_is_decided_in_this_method": false}, "notes_on_the_results": {"notes": ["Within 1.5 eV of the Fermi level the density of states, per eV and atom and averaged over about 0.1 eV, is highest (1.36) at the upper end of that range. Within 1.5 eV of the Fermi level it is lowest (0.15) at +0.60 eV.", "The remaining notes are on the crystal's structure and ground state.", "The magnetic order is undecided, since the lowest states are too close to rank with confidence. DFT often gives a metal weak moments that the real one lacks, so this one's may not be real."]}, "run_times": {"this_property": ["Our DFT code, r²SCAN single point with density of states (4 atoms, 810 k-points, 5,491-point k-mesh for the density of states, spin-polarised): 24 s on 16 vCPUs (AMD EPYC)."]}}